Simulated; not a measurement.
{"formula": "Li4CaB10O16(OH)4", "space_group": "Pnc2", "property": "point defect", "of": {"defect": "Be on B's site", "site": ["B", "4c", 0.1821, 0.225, 0.752]}, "method": {"name": "r²SCAN supercell at one k-point, searched from several starting structures in PBEsol, corrected for its size, and set against HSE06's band edges", "program": "VASP 6.6.1, with our DFT code for the band edges and the permittivity, and pydefect 0.10.1 for the correction", "known_error": "Twenty-four acceptors' levels were 0.26 eV from measured ones on average, and mostly too deep; formation energies were 0.5 eV off for Schottky and Frenkel pairs, nearly all in halides, and a like calculation of neutral oxygen vacancies was 0.8 eV off."}, "notes": ["The remaining notes are on the crystal's structure and ground state.", "The gap in r²SCAN is typically 20 to 30% too narrow, by our tests."], "caution": "Some of these results are doubtful; see the notes after them.", "structure": {"cell": {"a": 8.284, "b": 8.793, "c": 9.335}, "sites": [["Li", "4c", 0.1767, 0.057, 0], ["Li", "4c", 0.3246, 0.5464, 0.1907], ["Ca", "2a", 0, 0, 0.372], ["H", "4c", 0.3194, 0.1211, 0.3649], ["H", "4c", 0.3147, 0.6475, 0.7686], ["B", "2a", 0, 0, 0.7206], ["B", "2b", 0.5, 0, 0.9676], ["B", "4c", 0.0714, 0.7484, 0.608], ["B", "4c", 0.1821, 0.225, 0.752], ["B", "4c", 0.3165, 0.7231, 0.4516], ["B", "4c", 0.4304, 0.2399, 0.0945], ["O", "4c", 0.0665, 0.1811, 0.1611], ["O", "4c", 0.0976, 0.5976, 0.1191], ["O", "4c", 0.1016, 0.0932, 0.8077], ["O", "4c", 0.1779, 0.6606, 0.5354], ["O", "4c", 0.2193, 0.1753, 0.3747], ["O", "4c", 0.2441, 0.6685, 0.8481], ["O", "4c", 0.3257, 0.1752, 0.6744], ["O", "4c", 0.3944, 0.0925, 0.0641], ["O", "4c", 0.399, 0.5996, 0.3815], ["O", "4c", 0.4277, 0.6935, 0.051]], "relaxed_in": "r²SCAN", "starting_structure": "a calculated one from the Materials Project"}, "values": {"host_band_gap_eV": 6.85, "stable_charges": null, "transition_levels": [{"charges": "0/-1", "above_valence_band_eV": null, "below_conduction_band_eV": null}], "formation_energy_with_fermi_level_at_valence_band_top_eV": {"0": null, "-1": 3.83}, "formation_energy_with_fermi_level_in_mid_gap_eV": 0.4, "growth_for_these_energies": {"favours_the_defect": "most", "chemical_potentials_from_elements_at_0_K_eV": {"Be": -4.96, "B": -4.89}, "in_equilibrium_with": ["O₂ gas at 1000 K and 1 bar", "solid CaB₃O₅(OH) from the Materials Project", "solid Ca₂B₈O₁₃(OH)₂ from the Materials Project", "solid CaB₃O₄(OH)₃ from the Materials Project", "solid Be₂(BO₃)(OH) from the Materials Project"]}, "unpaired_electrons": {"0": 1, "-1": 0}}, "ground_state": {"method": "r²SCAN", "program": "our DFT code", "energy_above_hull_meV_per_atom": 2, "magnetic_order": "none"}, "notes_on_the_results": {"notes": ["Charges from +1 to −1 were calculated, in a supercell of 156 atoms whose images lie 12.1 Å apart. There, at one mean-value k-point, away from Γ, VASP relaxed eleven defect structures with PBEsol, and then, with r²SCAN, the best at each charge that the defect held. A relaxation stops, often at its first step in the second functional, once it is predicted to gain under 4 meV more in the first or 8 meV in the second, and that gain is counted. One that runs out of steps may have up to 50 meV left. The size correction (after Kumagai and Oba) uses a static permittivity of 6.5 to 8.6 by axis. Of three sites it is on the one that is lowest at a charge of −1, by 0.17 and 0.29 eV in PBEsol. Its other charges were started only there, and on another site its levels may differ. Of the six sites that B has, only three were calculated.", "Aligned by the mean electrostatic potential, HSE06's valence-band top lies 0.86 eV below r²SCAN's, and its conduction-band bottom 0.39 eV above r²SCAN's, whose gap is 5.60 eV with the supercell's settings. Unless it is said below, a deep level stays put while those edges move, so its depth changes by that edge's shift.", "It isn't known whether the defect can turn positive.", "At a charge of −1, it has 4 O at 1.58 to 1.69 Å, where B had 4 O at 1.43 to 1.52 Å. At a charge of 0, with one unpaired electron and 44% of the atoms' spin on one O, it has 4 O at 1.58 to 1.66 Å, where B had 4 O at 1.43 to 1.52 Å.", "These energies put the crystal 2 meV per atom above its competing phases of other formulas, which is within the functional's error, so it is taken as level with them, which narrows the chemical potentials' range or fixes them.", "The following capture's numbers are only for information, and aren't settled, since the energy of one of its two charges isn't. At a charge of 0 the defect can capture an electron from the conduction-band bottom, which frees 5.46 eV. The energy that the atoms then give to phonons is too sensitive to the small forces that were left on the initial structure, so it isn't given, and nor is what follows from it. Any error in HSE06's gap passes into these energies. The electron is taken from its band's edge, though by this method it first traps itself in this crystal, by 0.99 eV, which would lower the zero-phonon line by as much.", "This method gives each carrier all of its band edge's move from r²SCAN to HSE06, or none of it, though a carrier may really take a part. Carriers that several atoms near the defect share are given none, which may leave the calculated state too low at a charge of +1 and 0. Carriers in a wide orbital are given all of it, which raises the calculated state by 0.9 eV at a charge of +1, and may be too much. So the energy at a charge of +1 or 0 turns on that, and isn't settled. That leaves the list of stable charges and the level (0/−1) unsettled.", "These numbers aren't settled, and are only for information. Counted from the valence-band top, the runs put the level (0/−1) at 1.39 eV.", "H₂ and O₂ are taken as no richer than at 1000 K and 1 bar, and all else is at 0 K. With the Fermi level less than 3.02 eV below the conduction-band bottom its energy is below zero, so it would form until it had pushed the Fermi level back.", "Only the nearest neighbours are listed, so longer bonds may be left out. HSE06 often makes so wide a gap too narrow, by a few tenths of an eV or, in the widest, by over 2 eV, so levels may lie further from one edge or both than is given, and one just inside the true gap may be missed. The edges' error also passes into the formation energies of charged states, and of those with a shallow or localised carrier.", "With two or more holes, this defect may have a lower structure than the search found, since two O atoms can then bond, and not every pair was tried. So the values that this is likeliest to change aren't given, and the others are for the structures that were found."]}, "run_times": {"this_property": ["Our DFT code, r²SCAN single point (78 atoms, 3×3×3 k-mesh): 28 s on 16 vCPUs (Intel Xeon).", "Our DFT code, HSE06 single point (78 atoms, 8 k-points): 5.0 min on 16 vCPUs (Intel Xeon).", "Our DFT code, r²SCAN single point with band energies (78 atoms, 36 k-points, bands at 4 k-points): 17 s on 16 vCPUs (AMD EPYC).", "Our DFT code, r²SCAN DFPT Γ-point phonons, permittivity and Born charges with their ground state (78 atoms, 3×3×3 k-mesh, further k-points of its own for the field's response): 13 min on 16 vCPUs (Intel Xeon).", "pydefect, finite-size charge corrections, 13 runs: 2 to 3 s each on 4 vCPUs (AMD EPYC), summing to 32 s.", "Its runs, timed or not, include those on the perfect crystal, and any on an element, but not those behind its hull of competing phases."]}}